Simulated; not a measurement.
{"formula": "VFeIr2", "space_group": "P4/mmm", "property": "electric field gradients and quadrupole couplings", "method": {"name": "r²SCAN", "program": "dft", "known_error": "These runs use the DFT code's usual PAW data, as the ground state did."}, "notes": ["The gradients are for atoms at rest. Vzz is the tensor's principal value of largest size. A coupling is the size of eQVzz/h, for the isotope's tabulated quadrupole moment Q (Stone, IAEA, INDC(NDS)-0833, 2021).", "Spin–orbit coupling is left out, which can move the gradients at and beside Ir. In our tests it moved some heavy elements' by next to nothing, and Bi's in Bi₂Se₃ by over half.", "The gradients are those of the magnetic state, whose order, uneven filling of the orbitals or slight distortion can give a site a gradient or an asymmetry that the structure's symmetry forbids. Where it makes a site's atoms differ, the largest is given. An NQR line leaves out the hyperfine field of that order, which would split it.", "The remaining notes are on the crystal's structure and ground state.", "r²SCAN puts the magnetic metals Cr, Fe and Co too low in energy beside many of their compounds, so one that has been made can seem unstable, most of all where that element is among its competing phases.", "r²SCAN can give a metal moments that are too large, or that the real one lacks, and can choose the wrong order."], "caution": "Some of these results are doubtful; see the notes after them.", "values": {"sites": {"V": {"Vzz_1e21_V_per_m2": 0.23, "asymmetry": 0.0, "isotope": "51V", "quadrupole_coupling_size_MHz": 0.291, "highest_NQR_line_MHz": 0.062}, "Fe": {"Vzz_1e21_V_per_m2": 1.13, "asymmetry": 0.0}, "Ir": {"Vzz_1e21_V_per_m2": 10.6, "asymmetry": 0.38, "Vzz_axis": "along c", "isotope": "191Ir", "quadrupole_coupling_size_MHz": 210, "highest_NQR_line_MHz": 107}}}, "structure": {"cell": {"a": 3.836, "c": 3.637}, "sites": [["V", "1a", 0, 0, 0], ["Fe", "1c", 0.5, 0.5, 0], ["Ir", "2e", 0, 0.5, 0.5]], "relaxed_in": "r²SCAN", "starting_structure": "a calculated one from the Alexandria database"}, "ground_state": {"method": "r²SCAN", "program": "dft", "energy_above_hull_meV_per_atom": 42, "magnetic_order": "ferrimagnetic", "kind_of_order_is_decided_in_this_method": false}, "notes_on_the_results": {"notes": ["By Löwdin's projections in the DFT code, Ir's d orbitals hold 8.01 electrons, and dxy + dx²−y² − (dxz + dyz)/2 − dz² is −0.08, with z along the axis of Vzz. These counts move charge from anions to cations, so they compare only between sites with like neighbours, and to about 0.03 electron. A positive imbalance makes Vzz more positive, but uneven p orbitals, which aren't counted, often outweigh it.", "The gradient at Ir is less sure than the known error says.", "At V and Fe, a coarser mesh of k-points may change the gradient by up to a quarter, or by 0.04 × 10²¹ V/m² where it is small.", "The remaining notes are on the crystal's structure and ground state.", "The magnetic order is undecided, since the lowest states are too close to rank with confidence."]}, "run_times": {"this_property": ["r²SCAN single point with electric field gradients (4 atoms, 18,522 k-points, spin-polarised): 1.9 min on 16 vCPUs (Intel Xeon).", "r²SCAN single point with electric field gradients on a coarser k-mesh as a check (4 atoms, 7,200 k-points, spin-polarised): 96 s on 4 vCPUs (Intel Xeon).", "r²SCAN single point (4 atoms, 3,920 k-points, spin-polarised): 64 s on 4 vCPUs (AMD EPYC).", "Together these used 41 vCPU-minutes."]}}